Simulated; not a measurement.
{"material": "amorphous Hf₀.₈Zr₀.₂O₁.₄₅N₀.₃₆ on Si", "family": "amorphous insulators on silicon, germanium and other cubic channels", "design": {"channel": "Si", "host": "Hf", "guest": "Zr", "share": 0.2, "nitrogen": 0.2}, "what": "one periodic stack of amorphous Hf₀.₈Zr₀.₂O₁.₄₅N₀.₃₆ and Si(001), with two interfaces", "formula": "Hf32Zr8N18O69Si88", "method": "A stack is periodic, with two abrupt interfaces on Si(001), and has no native oxide, interlayer, hydrogen or fixed charge. The insulator has just enough extra anions to take the electrons of the faces' cut bonds. The insulator was melted and quenched between the faces by the learned potential PET-MAD, with every mass set to 25 u, under restraints that keep the channel whole, its back bonds free of anions, the anions apart and the film unpolarised. Then r²SCAN relaxed it for up to about eight steps at one k-point, with the channel's inner planes held, and lined up the two sides by the potentials at their atoms. The insulator's edges are medians over 6 cells of the glass alone, which PET-MAD quenched and r²SCAN relaxed. They are from PBE0 with 1/ε∞ of exact exchange, in one snapshot of PET-MAD's zero-point and 300 K vibrations. The channel's edges are HSE06's at r²SCAN's lattice, with the valence edge raised as spin–orbit coupling raises r²SCAN's. The code is our DFT code, but for the channel's lattice and spin–orbit shift and the glass's ε∞, which are VASP's.", "check_against_measurements": {"summary": "This method failed its check, against internal photoemission from one group on 12 channels and photoemission from seven groups on silicon. Between channels, a change in the insulator's conduction edge over the channel's valence edge was 0.68 eV off (root mean square), where 0.5 was allowed and predicting no change gives 0.70. A change of insulator was 0.69 eV off for electrons, against 0.64, and 0.87 for holes, against 0.92. Without silica, both were about twice as far off as predicting no change. Against internal photoemission, the conduction edges of insulators other than silica lay 0.5 eV too low on silicon, on average, and 0.5 eV too high on germanium. Barriers for holes were 0.7 eV too high on average, and Al₂O₃'s and HfO₂'s on silicon 0.9 to 2.3 eV too high. Nine of the alloy channels weren't compared, SiGe among them. The channel's gap, which the barrier for electrons subtracts, is unchecked, as are the density, the permittivity and the bonds.", "properties": {}}, "caveats": ["The potential feels no long-range field, and it sets where the ions near the interface end up, and so the interface's dipole. Melting eight pairs again in r²SCAN moved their mean barriers by up to 0.7 eV, and the standard errors leave that out.", "A stack has a gap if r²SCAN gives it over 0.3 eV at its one k-point. The others are averaged in, and the mean is unsound if they are the majority.", "By our own rule, a cell is partly crystallised if its cations' strongest Bragg peak is over half a perfect crystal's. Glassy ones have 0.15 to 0.4 of it, and some lie between.", "The hybrid's gaps of these glasses can miss those of real films by about 2 eV either way. Silica's is 9.9 eV against a measured 8.9 (Afanas'ev and Stesmans, 2000)."], "against_photoemission": "This very pair wasn't compared. In the check's HfO₂ on Si, the insulator's conduction edge over the channel's valence edge is 0.65 eV below the median of 3 series of measurements (whose values span 0.1 eV), and the barrier for holes is 1.12 eV above the median of 6 series of measurements (whose values span 0.6 eV). In the check's Hf₀.₉Si₀.₁O₂ on Si, the insulator's conduction edge over the channel's valence edge is 0.25 eV below one group's measured value, and the barrier for holes is 0.63 eV above one group's measured value. Nitrogen moves the valence edge, and this design may miss by another amount.", "this_stack": {"electron_barrier_ev": 0.837, "hole_barrier_ev": 2.685, "r2scan_gap_at_one_k_point_ev": 1.221}, "mean_of_all_stacks": {"electron_barrier_ev": 0.826, "hole_barrier_ev": 2.692, "percent_with_a_gap": 100.0}, "partly_crystallised": false, "strongest_bragg_peak_of_the_cations": 0.255, "mean_atom_of_the_channel_faces": {"bonds_to_insulator_anions": 2.0, "bonds_to_insulator_cations": 0.0, "bonds_along_the_face": 0.0, "share_with_under_four_bonds": 0.0}, "largest_force_left_ev_angstrom": 0.104, "quench_ps": 13.8, "structure_from_learned_potential": {"lattice_angstrom": [[10.88, 0.0, 0.0], [0.0, 10.88, 0.0], [0.0, 0.0, 29.633]], "sites_fractional": [["Si", 0.973, 0.9726, 0.4617], ["Si", 0.2735, 0.2835, 0.4627], ["Si", 0.9788, 0.4826, 0.4568], ["Si", 0.2742, 0.7671, 0.4571], ["Si", 0.4864, 0.9741, 0.4593], ["Si", 0.772, 0.2762, 0.4568], ["Si", 0.4972, 0.4793, 0.4665], ["Si", 0.7737, 0.7513, 0.466], ["Si", 0.13, 0.3779, 0.4139], ["Si", 0.3769, 0.1282, 0.418], ["Si", 0.1235, 0.8745, 0.4152], ["Si", 0.3867, 0.6217, 0.4165], ["Si", 0.6315, 0.3842, 0.4128], ["Si", 0.8736, 0.12, 0.415], ["Si", 0.6327, 0.8655, 0.417], ["Si", 0.8701, 0.6217, 0.4118], ["Si", 0.0018, 0.2485, 0.3689], ["Si", 0.2499, 0.0039, 0.3696], ["Si", 0.0008, 0.7489, 0.368], ["Si", 0.2544, 0.5037, 0.3683], ["Si", 0.5019, 0.2507, 0.3694], ["Si", 0.7476, 0.9975, 0.3686], ["Si", 0.5049, 0.7486, 0.3687], ["Si", 0.749, 0.5035, 0.3649], ["Si", 0.125, 0.125, 0.3213], ["Si", 0.375, 0.375, 0.3213], ["Si", 0.125, 0.625, 0.3213], ["Si", 0.375, 0.875, 0.3213], ["Si", 0.625, 0.125, 0.3213], ["Si", 0.875, 0.375, 0.3213], ["Si", 0.625, 0.625, 0.3213], ["Si", 0.875, 0.875, 0.3213], ["Si", 0.0, 0.0, 0.2754], ["Si", 0.25, 0.25, 0.2754], ["Si", 0.0, 0.5, 0.2754], ["Si", 0.25, 0.75, 0.2754], ["Si", 0.5, 0.0, 0.2754], ["Si", 0.75, 0.25, 0.2754], ["Si", 0.5, 0.5, 0.2754], ["Si", 0.75, 0.75, 0.2754], ["Si", 0.125, 0.375, 0.2295], ["Si", 0.375, 0.125, 0.2295], ["Si", 0.125, 0.875, 0.2295], ["Si", 0.375, 0.625, 0.2295], ["Si", 0.625, 0.375, 0.2295], ["Si", 0.875, 0.125, 0.2295], ["Si", 0.625, 0.875, 0.2295], ["Si", 0.875, 0.625, 0.2295], ["Si", 0.0, 0.25, 0.1836], ["Si", 0.25, 0.0, 0.1836], ["Si", 0.0, 0.75, 0.1836], ["Si", 0.25, 0.5, 0.1836], ["Si", 0.5, 0.25, 0.1836], ["Si", 0.75, 0.0, 0.1836], ["Si", 0.5, 0.75, 0.1836], ["Si", 0.75, 0.5, 0.1836], ["Si", 0.125, 0.125, 0.1377], ["Si", 0.375, 0.375, 0.1377], ["Si", 0.125, 0.625, 0.1377], ["Si", 0.375, 0.875, 0.1377], ["Si", 0.625, 0.125, 0.1377], ["Si", 0.875, 0.375, 0.1377], ["Si", 0.625, 0.625, 0.1377], ["Si", 0.875, 0.875, 0.1377], ["Si", 0.9987, 0.9989, 0.0903], ["Si", 0.2511, 0.25, 0.0908], ["Si", 0.9978, 0.4941, 0.0887], ["Si", 0.2529, 0.7504, 0.0917], ["Si", 0.4933, 0.0016, 0.0893], ["Si", 0.7467, 0.2572, 0.0914], ["Si", 0.4973, 0.5013, 0.0903], ["Si", 0.7531, 0.7494, 0.0912], ["Si", 0.1227, 0.362, 0.0425], ["Si", 0.362, 0.1245, 0.04], ["Si", 0.1288, 0.8712, 0.0448], ["Si", 0.3741, 0.6276, 0.0438], ["Si", 0.6213, 0.3793, 0.0425], ["Si", 0.8711, 0.1318, 0.0472], ["Si", 0.6289, 0.8771, 0.0468], ["Si", 0.8698, 0.6213, 0.0419], ["Si", 0.0118, 0.2141, 0.9946], ["Si", 0.2089, 0.0185, 0.9925], ["Si", 0.0281, 0.7194, 0.0012], ["Si", 0.2285, 0.5138, 0.0004], ["Si", 0.52, 0.2272, 0.9986], ["Si", 0.7319, 0.0247, 0.0018], ["Si", 0.5197, 0.7436, 0.9996], ["Si", 0.7207, 0.5247, 0.9928], ["O", 0.1966, 0.6376, 0.6956], ["O", 0.0114, 0.5657, 0.5003], ["N", 0.3945, 0.1016, 0.7648], ["O", 0.1759, 0.4899, 0.7608], ["N", 0.7642, 0.229, 0.8803], ["Hf", 0.9212, 0.6445, 0.5519], ["O", 0.9035, 0.1809, 0.7662], ["O", 0.8712, 0.9518, 0.7182], ["O", 0.4934, 0.9468, 0.7026], ["O", 0.1912, 0.2609, 0.805], ["O", 0.4754, 0.825, 0.9573], ["Hf", 0.54, 0.4256, 0.6553], ["N", 0.0112, 0.0421, 0.5118], ["O", 0.9545, 0.4912, 0.6803], ["Hf", 0.6198, 0.6373, 0.5675], ["O", 0.674, 0.1093, 0.6991], ["Zr", 0.7584, 0.1177, 0.6274], ["Hf", 0.6981, 0.9185, 0.739], ["Hf", 0.4434, 0.9993, 0.5678], ["O", 0.9395, 0.4886, 0.7817], ["Hf", 0.6079, 0.3071, 0.5565], ["O", 0.4512, 0.1988, 0.5515], ["O", 0.7827, 0.2479, 0.5811], ["O", 0.0212, 0.0877, 0.8822], ["O", 0.2851, 0.7384, 0.8972], ["O", 0.689, 0.8204, 0.6801], ["O", 0.0249, 0.7864, 0.5779], ["O", 0.1878, 0.9101, 0.7384], ["Hf", 0.3902, 0.8945, 0.9035], ["Zr", 0.482, 0.1171, 0.6696], ["O", 0.5682, 0.992, 0.619], ["O", 0.6352, 0.2712, 0.7798], ["Zr", 0.2879, 0.2553, 0.5805], ["Hf", 0.8752, 0.131, 0.837], ["O", 0.42, 0.7425, 0.717], ["O", 0.745, 0.7913, 0.7866], ["Hf", 0.3831, 0.892, 0.7582], ["N", 0.0714, 0.078, 0.9743], ["O", 0.3932, 0.5055, 0.6893], ["Hf", 0.1808, 0.1251, 0.8518], ["O", 0.9228, 0.4872, 0.5837], ["O", 0.551, 0.4906, 0.5198], ["N", 0.002, 0.723, 0.7816], ["Hf", 0.8505, 0.8201, 0.6452], ["Zr", 0.0287, 0.5894, 0.7293], ["O", 0.8123, 0.9676, 0.9604], ["O", 0.5504, 0.0167, 0.8749], ["O", 0.4944, 0.5919, 0.7935], ["O", 0.388, 0.3778, 0.4722], ["O", 0.5246, 0.7642, 0.8702], ["Hf", 0.1071, 0.6625, 0.9076], ["Hf", 0.2527, 0.5023, 0.6445], ["Hf", 0.6097, 0.1707, 0.9093], ["Hf", 0.542, 0.1192, 0.8069], ["O", 0.7221, 0.5072, 0.8395], ["Hf", 0.0167, 0.051, 0.739], ["N", 0.1246, 0.6122, 0.976], ["O", 0.2857, 0.9725, 0.8478], ["O", 0.6149, 0.6372, 0.975], ["Hf", 0.3469, 0.5849, 0.7484], ["O", 0.5818, 0.2396, 0.6262], ["N", 0.091, 0.1658, 0.585], ["Hf", 0.6794, 0.8711, 0.8438], ["N", 0.7001, 0.4019, 0.6903], ["O", 0.5, 0.2552, 0.8539], ["O", 0.9822, 0.2959, 0.8464], ["Hf", 0.7598, 0.2561, 0.7265], ["O", 0.5482, 0.6216, 0.6385], ["N", 0.8705, 0.9786, 0.609], ["O", 0.2425, 0.5072, 0.8629], ["O", 0.8803, 0.8584, 0.4753], ["Hf", 0.8739, 0.6316, 0.8225], ["Hf", 0.0697, 0.1896, 0.6522], ["Hf", 0.3619, 0.3762, 0.904], ["N", 0.8888, 0.2267, 0.6662], ["O", 0.9587, 0.3004, 0.9534], ["Hf", 0.3839, 0.6443, 0.8492], ["O", 0.6849, 0.248, 0.5], ["Zr", 0.0262, 0.2251, 0.5254], ["O", 0.2556, 0.9406, 0.5622], ["O", 0.0891, 0.9934, 0.6579], ["O", 0.7201, 0.0435, 0.799], ["Hf", 0.1635, 0.8271, 0.6782], ["O", 0.488, 0.2833, 0.9458], ["N", 0.7547, 0.4824, 0.9387], ["O", 0.3838, 0.4075, 0.605], ["O", 0.3125, 0.8216, 0.6397], ["O", 0.3733, 0.8771, 0.467], ["N", 0.4945, 0.5001, 0.8778], ["O", 0.5334, 0.0019, 0.5103], ["O", 0.1435, 0.1799, 0.7164], ["Zr", 0.8377, 0.4106, 0.637], ["O", 0.2796, 0.9753, 0.9461], ["Hf", 0.9586, 0.9506, 0.9223], ["O", 0.4206, 0.2771, 0.6926], ["Hf", 0.1265, 0.8318, 0.8093], ["O", 0.2144, 0.6122, 0.5966], ["N", 0.7505, 0.6796, 0.5166], ["Hf", 0.502, 0.7956, 0.6527], ["O", 0.173, 0.3401, 0.6392], ["O", 0.3461, 0.1096, 0.6216], ["N", 0.2039, 0.2658, 0.5143], ["O", 0.2563, 0.2325, 0.8953], ["O", 0.5409, 0.9158, 0.792], ["Hf", 0.0481, 0.9729, 0.5757], ["Hf", 0.3049, 0.2552, 0.7487], ["O", 0.8281, 0.9649, 0.8699], ["Zr", 0.0924, 0.4296, 0.8216], ["N", 0.481, 0.7798, 0.5736], ["Hf", 0.2919, 0.7569, 0.5678], ["O", 0.2402, 0.7121, 0.5061], ["O", 0.899, 0.3545, 0.478], ["O", 0.9912, 0.779, 0.9505], ["O", 0.9942, 0.7487, 0.6789], ["N", 0.9882, 0.5454, 0.8715], ["O", 0.7815, 0.6935, 0.604], ["O", 0.6583, 0.4563, 0.5966], ["N", 0.2931, 0.738, 0.7958], ["O", 0.0584, 0.8206, 0.8729], ["Hf", 0.5576, 0.4231, 0.8156], ["O", 0.4002, 0.3954, 0.7764], ["Hf", 0.6509, 0.5949, 0.8988], ["Zr", 0.8795, 0.3759, 0.9014], ["O", 0.0537, 0.0135, 0.8023], ["O", 0.768, 0.7244, 0.8734], ["O", 0.3014, 0.4527, 0.958], ["N", 0.6263, 0.1225, 0.9771]]}, "structure_after_r2scan": {"lattice_angstrom": [[10.88, 0.0, 0.0], [0.0, 10.88, 0.0], [0.0, 0.0, 29.633]], "sites_fractional": [["Si", 0.973, 0.9713, 0.4613], ["Si", 0.2734, 0.2831, 0.4616], ["Si", 0.9782, 0.4828, 0.4566], ["Si", 0.2744, 0.7668, 0.4563], ["Si", 0.4835, 0.9749, 0.4582], ["Si", 0.772, 0.2754, 0.4567], ["Si", 0.4955, 0.4791, 0.4654], ["Si", 0.7727, 0.7521, 0.4655], ["Si", 0.1297, 0.3794, 0.4137], ["Si", 0.376, 0.1283, 0.4172], ["Si", 0.1229, 0.8733, 0.4151], ["Si", 0.3868, 0.6224, 0.416], ["Si", 0.6314, 0.3833, 0.4128], ["Si", 0.8729, 0.1192, 0.415], ["Si", 0.6313, 0.8661, 0.4173], ["Si", 0.8686, 0.6212, 0.412], ["Si", 0.0012, 0.2487, 0.3688], ["Si", 0.2493, 0.0027, 0.3691], ["Si", 0.0001, 0.748, 0.3678], ["Si", 0.2547, 0.5039, 0.3679], ["Si", 0.5016, 0.2504, 0.3689], ["Si", 0.7471, 0.9969, 0.3683], ["Si", 0.5048, 0.749, 0.3682], ["Si", 0.7486, 0.5029, 0.3647], ["Si", 0.125, 0.125, 0.3213], ["Si", 0.375, 0.375, 0.3213], ["Si", 0.125, 0.625, 0.3213], ["Si", 0.375, 0.875, 0.3213], ["Si", 0.625, 0.125, 0.3213], ["Si", 0.875, 0.375, 0.3213], ["Si", 0.625, 0.625, 0.3213], ["Si", 0.875, 0.875, 0.3213], ["Si", 0.0, 0.0, 0.2754], ["Si", 0.25, 0.25, 0.2754], ["Si", 0.0, 0.5, 0.2754], ["Si", 0.25, 0.75, 0.2754], ["Si", 0.5, 0.0, 0.2754], ["Si", 0.75, 0.25, 0.2754], ["Si", 0.5, 0.5, 0.2754], ["Si", 0.75, 0.75, 0.2754], ["Si", 0.125, 0.375, 0.2295], ["Si", 0.375, 0.125, 0.2295], ["Si", 0.125, 0.875, 0.2295], ["Si", 0.375, 0.625, 0.2295], ["Si", 0.625, 0.375, 0.2295], ["Si", 0.875, 0.125, 0.2295], ["Si", 0.625, 0.875, 0.2295], ["Si", 0.875, 0.625, 0.2295], ["Si", 0.0, 0.25, 0.1836], ["Si", 0.25, 0.0, 0.1836], ["Si", 0.0, 0.75, 0.1836], ["Si", 0.25, 0.5, 0.1836], ["Si", 0.5, 0.25, 0.1836], ["Si", 0.75, 0.0, 0.1836], ["Si", 0.5, 0.75, 0.1836], ["Si", 0.75, 0.5, 0.1836], ["Si", 0.125, 0.125, 0.1377], ["Si", 0.375, 0.375, 0.1377], ["Si", 0.125, 0.625, 0.1377], ["Si", 0.375, 0.875, 0.1377], ["Si", 0.625, 0.125, 0.1377], ["Si", 0.875, 0.375, 0.1377], ["Si", 0.625, 0.625, 0.1377], ["Si", 0.875, 0.875, 0.1377], ["Si", 0.999, 0.9992, 0.0908], ["Si", 0.2511, 0.2502, 0.0912], ["Si", 0.9978, 0.4942, 0.089], ["Si", 0.2527, 0.7504, 0.092], ["Si", 0.4937, 0.0013, 0.0897], ["Si", 0.7471, 0.2566, 0.0918], ["Si", 0.4976, 0.5013, 0.0908], ["Si", 0.7529, 0.7493, 0.0915], ["Si", 0.1229, 0.3621, 0.0429], ["Si", 0.3622, 0.1243, 0.0406], ["Si", 0.1284, 0.8713, 0.0453], ["Si", 0.374, 0.6271, 0.0443], ["Si", 0.6213, 0.3787, 0.0431], ["Si", 0.8711, 0.1314, 0.0475], ["Si", 0.6287, 0.8766, 0.047], ["Si", 0.8696, 0.6218, 0.042], ["Si", 0.0121, 0.2144, 0.9957], ["Si", 0.209, 0.018, 0.9938], ["Si", 0.0292, 0.7192, 0.002], ["Si", 0.2296, 0.5131, 0.0015], ["Si", 0.5208, 0.2262, 0.9996], ["Si", 0.7324, 0.0237, 0.0027], ["Si", 0.5194, 0.7423, 0.0007], ["Si", 0.7203, 0.5236, 0.9939], ["O", 0.1951, 0.6366, 0.6965], ["O", 0.007, 0.5661, 0.5006], ["N", 0.3919, 0.1038, 0.77], ["O", 0.1768, 0.4872, 0.761], ["N", 0.7662, 0.2282, 0.8814], ["Hf", 0.9213, 0.6485, 0.5517], ["O", 0.9034, 0.1825, 0.7669], ["O", 0.8802, 0.9495, 0.7194], ["O", 0.4506, 0.9549, 0.6959], ["O", 0.1897, 0.2607, 0.8055], ["O", 0.475, 0.8218, 0.9578], ["Hf", 0.5402, 0.4302, 0.6544], ["N", 0.0132, 0.0393, 0.5116], ["O", 0.9577, 0.4827, 0.6806], ["Hf", 0.6178, 0.6413, 0.5669], ["O", 0.6701, 0.1053, 0.6998], ["Zr", 0.7574, 0.1151, 0.6262], ["Hf", 0.7126, 0.9185, 0.7425], ["Hf", 0.4416, 0.996, 0.5662], ["O", 0.9398, 0.4898, 0.7834], ["Hf", 0.6064, 0.3111, 0.5558], ["O", 0.4516, 0.2056, 0.5501], ["O", 0.7841, 0.2509, 0.5822], ["O", 0.0243, 0.0861, 0.8834], ["O", 0.286, 0.7391, 0.8978], ["O", 0.6804, 0.8313, 0.6825], ["O", 0.0377, 0.7854, 0.5753], ["O", 0.1847, 0.9102, 0.7392], ["Hf", 0.3897, 0.895, 0.9047], ["Zr", 0.4787, 0.1216, 0.6663], ["O", 0.5689, 0.9974, 0.6169], ["O", 0.6374, 0.2715, 0.78], ["Zr", 0.2875, 0.2601, 0.5785], ["Hf", 0.8781, 0.1315, 0.8384], ["O", 0.425, 0.7423, 0.718], ["O", 0.7534, 0.7907, 0.7894], ["Hf", 0.3831, 0.8958, 0.7572], ["N", 0.0719, 0.0783, 0.9753], ["O", 0.3945, 0.5064, 0.6896], ["Hf", 0.1827, 0.1248, 0.8526], ["O", 0.9192, 0.4941, 0.5849], ["O", 0.5492, 0.4943, 0.5188], ["N", 0.005, 0.7208, 0.7812], ["Hf", 0.8429, 0.8215, 0.6476], ["Zr", 0.0287, 0.5841, 0.7294], ["O", 0.8132, 0.9656, 0.9613], ["O", 0.5521, 0.0172, 0.8751], ["O", 0.4957, 0.5925, 0.794], ["O", 0.3861, 0.3786, 0.4725], ["O", 0.5254, 0.7654, 0.8704], ["Hf", 0.1105, 0.661, 0.9087], ["Hf", 0.2516, 0.5012, 0.6449], ["Hf", 0.6112, 0.1714, 0.9101], ["Hf", 0.5449, 0.121, 0.8079], ["O", 0.7231, 0.5105, 0.8403], ["Hf", 0.0211, 0.0576, 0.7402], ["N", 0.1252, 0.6118, 0.9774], ["O", 0.2833, 0.9698, 0.8495], ["O", 0.6152, 0.6358, 0.9761], ["Hf", 0.3491, 0.5861, 0.7487], ["O", 0.5813, 0.2443, 0.6252], ["N", 0.0864, 0.1687, 0.584], ["Hf", 0.6807, 0.872, 0.8456], ["N", 0.7009, 0.3996, 0.6894], ["O", 0.5048, 0.2576, 0.8552], ["O", 0.9837, 0.2953, 0.8477], ["Hf", 0.7597, 0.2532, 0.7257], ["O", 0.548, 0.6254, 0.6388], ["N", 0.8706, 0.975, 0.6099], ["O", 0.2429, 0.5089, 0.8637], ["O", 0.8802, 0.8579, 0.4755], ["Hf", 0.8789, 0.635, 0.8245], ["Hf", 0.0706, 0.1886, 0.6517], ["Hf", 0.3644, 0.3764, 0.9052], ["N", 0.8887, 0.222, 0.6669], ["O", 0.9607, 0.3013, 0.9542], ["Hf", 0.3854, 0.6452, 0.8497], ["O", 0.6876, 0.249, 0.5008], ["Zr", 0.0243, 0.2227, 0.5239], ["O", 0.2521, 0.9399, 0.5623], ["O", 0.0929, 0.9941, 0.6568], ["O", 0.7249, 0.0426, 0.8005], ["Hf", 0.1577, 0.826, 0.679], ["O", 0.4882, 0.2827, 0.9469], ["N", 0.7543, 0.4817, 0.9395], ["O", 0.3861, 0.4095, 0.6059], ["O", 0.3024, 0.8083, 0.6396], ["O", 0.3711, 0.878, 0.4682], ["N", 0.4958, 0.501, 0.8781], ["O", 0.5312, 0.0056, 0.5091], ["O", 0.1472, 0.1812, 0.7162], ["Zr", 0.8372, 0.407, 0.6363], ["O", 0.2814, 0.9774, 0.9472], ["Hf", 0.9602, 0.9506, 0.9241], ["O", 0.4167, 0.2753, 0.693], ["Hf", 0.1269, 0.8317, 0.8091], ["O", 0.2135, 0.6022, 0.595], ["N", 0.7484, 0.6836, 0.5171], ["Hf", 0.4927, 0.7974, 0.6522], ["O", 0.1746, 0.3382, 0.6383], ["O", 0.3444, 0.1122, 0.618], ["N", 0.2032, 0.263, 0.513], ["O", 0.2596, 0.2329, 0.8953], ["O", 0.5466, 0.9176, 0.7885], ["Hf", 0.052, 0.972, 0.5753], ["Hf", 0.3061, 0.2564, 0.75], ["O", 0.8287, 0.9659, 0.8716], ["Zr", 0.0932, 0.4291, 0.8223], ["N", 0.4737, 0.784, 0.5746], ["Hf", 0.2814, 0.7542, 0.5674], ["O", 0.2407, 0.7085, 0.505], ["O", 0.8989, 0.3547, 0.4776], ["O", 0.9962, 0.7802, 0.9512], ["O", 0.9897, 0.7458, 0.6781], ["N", 0.9901, 0.5441, 0.8727], ["O", 0.7792, 0.7002, 0.604], ["O", 0.6573, 0.4608, 0.5963], ["N", 0.2943, 0.7383, 0.7959], ["O", 0.0547, 0.8134, 0.8721], ["Hf", 0.5603, 0.4242, 0.8163], ["O", 0.4026, 0.3961, 0.7772], ["Hf", 0.6512, 0.5963, 0.8997], ["Zr", 0.881, 0.3774, 0.9027], ["O", 0.0541, 0.0151, 0.8031], ["O", 0.7687, 0.7264, 0.8755], ["O", 0.3023, 0.4538, 0.9584], ["N", 0.6268, 0.1218, 0.9781]]}, "definitions": "The barrier for holes is the channel's valence edge less the insulator's, and that for electrons is the insulator's conduction edge less the channel's. By our own rule, the glass's valence edge passes over one filled level for every 20 anions, which in oxides usually puts it 0.2 to 0.7 eV under the highest, and with nitrogen can put it further. Its conduction edge passes over up to as many empty levels that are spread over fewer than ten atoms.", "run_times": ["r²SCAN and HSE06 on the channel's crystal in our DFT code (8 atoms): 26 s on 16 vCPUs (Intel Xeon).", "melt, quench and vibrations of the glass with PET-MAD, 6 runs (99 atoms): 2,174 to 2,354 s each on 4 vCPUs (AMD EPYC).", "r²SCAN relaxation of the glass in our DFT code, 6 runs (99 atoms): 204 to 895 s each on 16 vCPUs (AMD EPYC, Intel Xeon).", "levels of the glass in our DFT code, once with HSE06 and twice with dielectric-dependent PBE0, 6 runs (99 atoms): 381 to 1,133 s each on 16 vCPUs (AMD EPYC, Intel Xeon).", "melt and quench of the insulator on the channel with PET-MAD, 10 runs (215 atoms): 589 to 1,355 s each on 16 vCPUs (AMD EPYC, Intel Xeon).", "r²SCAN relaxation of the stack in our DFT code, 10 runs (215 atoms): 275 to 471 s each on 16 vCPUs (Intel Xeon)."]}